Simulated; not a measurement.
{"formula": "MgRhIr2", "space_group": "Imm2", "property": "Bader charges", "method": {"name": "r²SCAN, with Bader's analysis of the density", "program": "our DFT code", "known_error": "In our tests on over 100 crystals, our DFT code's and VASP's mean charges of an element differed by 0.01 e in the median, and by about 0.3 e at most, in perchlorates, where our DFT code's match a calculation with all the electrons."}, "notes": ["A Bader charge is not an oxidation state: in a salt it's usually smaller, and in an alloy it also counts how the atoms share the space.", "Our own script averages the atoms' charges, and gives any maximum of the density on a bond between two like atoms of a non-metal or metalloid to those atoms.", "Electrons between the atoms, as in an electride, count as an atom's unless the density has a maximum there.", "The values leave out spin–orbit coupling."], "structure": {"cell": {"a": 2.747, "b": 8.792, "c": 4.731}, "sites": [["Mg", "2a", 0, 0, 0], ["Rh", "2b", 0, 0.5, 0.0148], ["Ir", "4d", 0, 0.2453, 0.3312]], "relaxed_in": "r²SCAN", "starting_structure": "a calculated one, made by putting other elements into a structure from the Materials Project or the Crystallography Open Database and relaxing it with the learned potential PET-OMat"}, "values": {"mean_charges_e": {"Mg": 1.62, "Rh": -0.44, "Ir": -0.59}, "mean_basin_volumes_Å3": {"Mg": 4.9, "Rh": 16.5, "Ir": 17.9}}, "ground_state": {"method": "r²SCAN", "program": "our DFT code", "energy_above_hull_meV_per_atom": 0, "magnetic_order": "none"}, "run_times": {"this_property": ["Our DFT code, r²SCAN single point with Bader charges (4 atoms, 3,645 k-points): 44 s on 4 vCPUs (AMD EPYC)."]}}